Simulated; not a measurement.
{"formula": "Al", "space_group": "Fm-3m", "property": "lattice thermal conductivity", "of": {"temperature_K": 600}, "method": {"name": "the phonons' Boltzmann equation with three-phonon, four-phonon and isotope scattering but none by electrons, and wave-like tunnelling between branches, on forces from r²SCAN", "program": "The DFT code, phono3py 4.13 and FourPhonon 1.3, with our own scripts for the force constants", "known_error": "In our test on six metals, against the lattice's part in published calculations that have the electrons' scattering, three came within 15% and three were about 2 to 4 times too high, and four carbides and nitrides that we checked for their high values were 4 to 9 times too high."}, "notes": ["The conductivity is a mean over directions, for the perfect lattice as it is at 0 K, whether or not that survives to this temperature.", "The force constants were fitted to the forces in 66 randomly displaced supercells.", "In r²SCAN the crystal has no gap, or one of under 0.1 eV. Heat that electrons carry, which is most of a good metal's, is left out, and so is their scattering of phonons. In our test, InAs, InSb and black phosphorus, whose calculated gaps are under 0.1 eV, came within 13% of their measured conductivities. Cu, TiC and θ-TaN came within 15% of the lattice's part in published calculations that have that scattering, but W was 4 times as high. Al was about 2 to 3.5 times as high as published even without it.", "The strongest bonds set the cubic forces' share, which says little of a loosely held atom.", "The carriers' medians are weighted by the heat that each mode carries, and that of the free path needn't be the product of the other two. These medians follow whichever modes still carry the heat, so more scattering can raise them.", "Branches are counted from the lowest at each wavevector.", "The phonons' mesh has 29,791 wavevectors, and a listed mode's share of the heat is that of all its equivalent wavevectors together. The modes nearest Γ also stand for the longer waves that the mesh misses, so their shares, and those of the lowest frequencies, depend on the mesh. The four-phonon rates are sampled at random, so the lifetime and share of a mode that is scattered mostly that way can be far off.", "Tunnelling between branches is in the conductivity, and is left out of the shares of the heat and of the medians. Tunnelling isn't calculated again for any figure in grains, with one isotope or without four-phonon scattering.", "The grains' walls are taken to scatter every phonon.", "The heat capacity and the diffusivity too are the vibrations' alone.", "The supercells' electrons are smeared by 0.2 eV, which weakens any anomaly that comes from the Fermi surface.", "Wavevectors q are in the reciprocal axes of the conventional cell."], "caution": "The crystal's structure or ground state is in some doubt; see the notes after the results.", "structure": {"cell": {"a": 3.993}, "sites": [["Al", "4a", 0, 0, 0]], "relaxed_in": "r²SCAN", "starting_structure": "a measured one from the Crystallography Open Database"}, "values": {"conductivity_W_per_m_K": 8.2, "isotopically_pure_conductivity_W_per_m_K": 8.2, "conductivity_in_100_nm_grains_W_per_m_K": 7.4, "lattice_thermal_diffusivity_mm2_per_s": 3.3, "isochoric_heat_capacity_MJ_per_m3_K": 2.53, "heat_carriers": {"median_free_path_nm": 4.8, "median_speed_km_per_s": 3.5, "median_lifetime_ps": 1.1, "percent_of_heat_capacity_that_carries_half_the_heat": 14}, "frequency_below_which_heat_is_carried_cm-1": {"50%": 195, "90%": 267}, "percent_of_heat_by_frequency_cm-1": {"0 to 50": 9, "50 to 100": 10, "100 to 150": 10, "150 to 200": 24, "200 to 250": 30, "250 to 300": 15, "over 300": 3}, "percent_of_heat_by_branch": {"1": 22, "2": 44, "3": 34}, "modes_that_carry_the_most_heat": [{"branch": 3, "at": "q = (2/31, 0, 0)", "equivalent_wavevectors": 6, "frequency_cm-1": 40, "speed_km_per_s": 7.4, "lifetime_ps": 37, "percent_of_heat": 2.2}, {"branch": 3, "at": "q = (1/31, 1/31, 1/31)", "equivalent_wavevectors": 8, "frequency_cm-1": 36, "speed_km_per_s": 7.7, "lifetime_ps": 21, "percent_of_heat": 1.9}, {"branch": 3, "at": "q = (3/31, 1/31, 1/31)", "equivalent_wavevectors": 24, "frequency_cm-1": 67, "speed_km_per_s": 7.4, "lifetime_ps": 7.2, "percent_of_heat": 1.3}, {"branch": 3, "at": "q = (2/31, 2/31, 0)", "equivalent_wavevectors": 12, "frequency_cm-1": 58, "speed_km_per_s": 7.5, "lifetime_ps": 8.3, "percent_of_heat": 0.8}, {"branch": 2, "at": "q = (1/31, 1/31, 1/31)", "equivalent_wavevectors": 8, "frequency_cm-1": 18, "speed_km_per_s": 3.8, "lifetime_ps": 29, "percent_of_heat": 0.6}, {"branch": 1, "at": "q = (1/31, 1/31, 1/31)", "equivalent_wavevectors": 8, "frequency_cm-1": 18, "speed_km_per_s": 3.8, "lifetime_ps": 29, "percent_of_heat": 0.6}, {"branch": 1, "at": "q = (3/31, 1/31, 1/31)", "equivalent_wavevectors": 24, "frequency_cm-1": 35, "speed_km_per_s": 4.0, "lifetime_ps": 10, "percent_of_heat": 0.5}, {"branch": 3, "at": "q = (4/31, 2/31, 0)", "equivalent_wavevectors": 24, "frequency_cm-1": 90, "speed_km_per_s": 7.2, "lifetime_ps": 3.3, "percent_of_heat": 0.5}], "heat_capacity_weighted_anharmonic_linewidth_percent_of_frequency": 3.6, "cubic_forces_at_classical_thermal_displacements_percent_of_harmonic": 28, "four_phonon_percent_of_heat_carrying_phonons_scattering": 30, "tunnelling_percent_of_conductivity": 1}, "ground_state": {"method": "r²SCAN", "program": "dft", "energy_above_hull_meV_per_atom": 0, "magnetic_order": "none"}, "notes_on_the_results": {"notes": ["The conductivity would be 85% higher without four-phonon scattering, and 17% lower in the relaxation-time approximation. The rise without four-phonon scattering is more than those collisions' share suggests, partly since it rests on modes with little other scattering, which are sampled coarsely.", "Our own correction for the longest sound waves, which phono3py's mesh samples poorly, gives 3% of the conductivity.", "A separate calculation of its harmonic spectrum, by frozen waves, found no imaginary mode at its own wavevectors.", "The remaining notes are on the crystal's structure and ground state.", "Learned potentials relaxed some other structures of this formula and put them higher, and DFT didn't calculate them, so one may still be lower."]}, "run_times": {"this_property": ["Drawing of randomly displaced supercells: 1 s on 4 vCPUs (AMD EPYC).", "r²SCAN single point, 70 runs: from 4 s (29 atoms, 45 k-points) to 23 s (28 atoms, 120 k-points) on 16 vCPUs, summing to 11 min.", "phono3py and FourPhonon, phonon Boltzmann transport with three-phonon scattering and randomly sampled four-phonon processes, after a fit of force constants to given forces (1 atom, 29,791 three-phonon q-points): 5.5 min on 16 vCPUs (AMD EPYC).", "Together these used 4.3 vCPU-hours."]}}